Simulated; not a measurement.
{"formula": "Co(BF4)2", "space_group": "C2/c", "property": "relaxed structure and formation energy", "method": {"name": "r²SCAN+U+rVV10 (U = 2.3 eV on Co)", "program": "dft", "known_error": "On oxides and halides with a U in our tests, it missed measured formation enthalpies by 0.03 eV per atom and volumes by 2% on average; but in 131 F-rich crystals, r²SCAN+rVV10, mostly without a U, made every volume smaller than the measured one, by 6% on average. Its competing phases and elements may have used any of our builds. Put on one zero, their energies agreed within 0.13 meV per atom in nine of ten, but about one magnetic run in fifty ended in another state."}, "notes": ["DFT took every step of the relaxation. No distortion of lower symmetry was looked for, except any that an order of spins or orbitals brings, so the crystal may be unstable against one.", "The hull is built from a list of measured and predicted phases of these elements, in the same method. Most of those were relaxed by a learned potential and then loosely by DFT, which in a few left the potential's cell as it was.", "The energies of the metals with a U, and of O₂, F₂ and Cl₂, each have a shift that is fitted to measured formation enthalpies.", "In our tests on fluorides of Cr and Co, the method favoured the metal's higher valence by about 0.2 eV per metal atom, which bears on the energy above the hull.", "A label such as F1 counts that element's sites, in the structure's order.", "The formation energy is relative to Co's fitted energy, α-rhombohedral B and F₂'s fitted energy.", "Our list of phases has no other structure of this formula, so none was compared.", "In our tests on five chlorides and bromides, the gap in r²SCAN with a U was up to 1.5 eV too narrow. We have tested no fluoride, whose gap may be several eV too narrow.", "r²SCAN+U+rVV10 can choose the wrong magnetic order, or give one to a crystal that really has none."], "caution": "Some of these results are doubtful; see the notes after them.", "values": {"formation_energy_eV_per_atom": -2.814, "energy_above_hull_meV_per_atom": 11, "band_gap_eV": 4.33, "gap_is_direct": true, "least_direct_gap_eV": 4.33, "density_g_per_cm3": 3.09, "volume_Å3_per_atom": 11.35, "magnetic_order": "ferromagnetic", "kind_of_order_is_decided_in_this_method": false, "net_moment_μB_per_formula_unit": 3.0, "dimensions_of_bonding": 1, "is_polar": false, "nearest_neighbours_Å": {"B–F": 1.34, "Co–F": 2.01}, "neighbours": {"Co": "6 F (2 at 2.01, 2 at 2.05 and 2 at 2.14 Å)", "B": "4 F (1 at 1.34, 1 at 1.42 and 2 at 1.43 Å)", "F1": "1 B at 1.42 Å and 1 Co at 2.14 Å (B–F–Co 95°)", "F2": "1 B at 1.43 Å and 1 Co at 2.01 Å (B–F–Co 128°)", "F3": "1 B at 1.34 Å", "F4": "1 B at 1.43 Å and 1 Co at 2.05 Å (B–F–Co 98°)"}, "lowest_mixture_of_other_formulas": [{"formula": "Co(BF4)F", "space_group": "C2/c", "share_of_atoms": 0.636, "formation_energy_eV_per_atom": -2.729, "structure_is_by_analogy": true}, {"formula": "BF3", "space_group": "P2_1/c", "share_of_atoms": 0.364, "formation_energy_eV_per_atom": -2.993, "structure_is_from": "the Materials Project"}], "energy_above_that_mixture_meV_per_atom": 11, "lower_form_from_a_second_start": {"space_group": "C2/c", "cell": {"a": 9.336, "b": 5.834, "c": 10.628, "beta": 125.34}, "sites": [["Co", "4e", 0, -0.03, 0.25], ["B", "8f", 0.1326, 0.2364, 0.0751], ["F", "8f", -0.013, 0.2454, 0.5887], ["F", "8f", 0.0325, 0.2315, 0.1367], ["F", "8f", 0.2316, 0.4427, 0.1234], ["F", "8f", 0.239, 0.0514, 0.1185]]}}, "structure": {"cell": {"a": 12.194, "b": 6.356, "c": 8.744, "beta": 132.51}, "sites": [["Co", "4e", 0, 0.0322, 0.25], ["B", "8f", 0.0896, 0.2585, 0.0351], ["F", "8f", 0.0599, 0.2053, 0.6436], ["F", "8f", 0.1064, 0.2345, 0.2125], ["F", "8f", 0.1303, 0.451, 0.0272], ["F", "8f", 0.1713, 0.0948, 0.0366]], "relaxed_in": "r²SCAN+U+rVV10 (U = 2.3 eV on Co)", "before_relaxation": {"source": "a calculated one from the Alexandria database", "space_group": "C2/c", "cell": {"a": 12.629, "b": 6.918, "c": 9.041, "beta": 129.44}, "sites": [["Co", "4e", 0, 0.0008, 0.25], ["B", "8f", 0.0863, 0.2466, 0.0378], ["F", "8f", 0.052, 0.2186, 0.6371], ["F", "8f", 0.0888, 0.2023, 0.1966], ["F", "8f", 0.1378, 0.4242, 0.0567], ["F", "8f", 0.1597, 0.0945, 0.0242]]}}, "notes_on_the_results": {"notes": ["A second start reached a lower form with another magnetic state, so the kind of order isn't decided.", "The lowest orders that were compared lie within 1 meV per magnetic atom of each other, so in this method the crystal would order only below about 10 K, if at all, unless other pairs of spins couple more strongly.", "Through its 6 F, Co shares edges with 2 B, and corners with 2 B. Through its 4 F, B shares an edge with 1 Co, and a corner with 1 Co.", "The strongest bonds, judged by their lengths, form chains, and the shortest contact between those is F–F at 2.78 Å.", "Started from a learned potential's guess instead, DFT relaxes the crystal into another form, with space group C2/c and 10.73 Å³ per atom, which is 33 meV per atom lower, and which the energy above the hull doesn't count. That form is antiferromagnetic, with moments of up to 2.68 μB within atomic spheres.", "Neighbours in that form: Co has 6 F (2 at 2.05 and 4 at 2.07 Å) [CoF₆ octahedron, angles 85 to 105°]. B has 4 F (1 at 1.35, 2 at 1.42 and 1 at 1.43 Å). F1 has 1 B at 1.43 Å and 1 Co at 2.07 Å (B–F–Co 128°). F2 has 1 B at 1.42 Å and 1 Co at 2.07 Å (B–F–Co 130°). F3 has 1 B at 1.42 Å and 1 Co at 2.05 Å (B–F–Co 127°). F4 has 1 B at 1.35 Å.", "The other values and the later notes are of the crystal, and not of that form.", "The magnetic order is undecided, since the lowest states are too close to rank with confidence.", "The gap depends on the order: in r²SCAN+U+rVV10 and on the same k-points, another state, with opposed spins and no net moment, has a gap that is 0.06 eV wider.", "Occupations of the d shells' natural orbitals, out of 1 for each spin, with U = 2.3 eV on Co: Co, majority 1.00 × 5 and minority 1.00 × 2, 0.08, 0.07, 0.04.", "The electrons with a U may settle in several states, and this is the lowest that a search found in this cell.", "The band gap is direct, at Γ. Both edges of the gap belong to the minority spin. The valence bands are as high at the zone-boundary point k = (1, 0, 0), to within 0.01 eV. Here k is in the reciprocal axes of the conventional cell."]}, "run_times": {"relaxation_and_ground_state": ["The learned potential PET-OMat, first guess at the structure, which DFT may not use (22 atoms): 9 s on 4 vCPUs (AMD EPYC).", "r²SCAN+U+rVV10 single point, 42 runs (spin-polarised): from 7 s (22 atoms, 48 k-points, light settings) to 40 s (44 atoms, 64 k-points, light settings) on 16 vCPUs (AMD EPYC), summing to 10 min.", "r²SCAN+U+rVV10 single point, 6 runs (22 atoms, light settings): from 9 s (48 k-points) to 20 s (24 k-points, spin-polarised) on 4 vCPUs (AMD EPYC), summing to 78 s.", "r²SCAN+U+rVV10 search for the lowest filling of the orbitals, 4 runs (22 atoms, spin-polarised, light settings): from 21 s (16 k-points) to 6.0 min (12 k-points) on 4 vCPUs (AMD EPYC), summing to 9.7 min.", "r²SCAN+U+rVV10 relaxation, 9 runs (22 atoms, spin-polarised): from 12 s (3×3×3 k-mesh, 2 steps) to 41 s (36 k-points, 16 steps) on 16 vCPUs (AMD EPYC), summing to 3.5 min.", "r²SCAN+U+rVV10 single point with band energies, 2 runs (22 atoms, 144 k-points, spin-polarised): 23 s (bands at 21 k-points) and 34 s (bands at 106 k-points) on 16 vCPUs (AMD EPYC).", "Together these used 4.7 vCPU-hours."]}}